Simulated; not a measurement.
{"formula": "Rb4ThO4", "space_group": "C2/m", "property": "effective masses", "method": {"name": "r²SCAN without spin–orbit coupling or phonons, as the bare bands' conductivity masses, averaged over each edge's carriers at 300 K", "program": "The DFT code and BoltzTraP2 26.3.1"}, "notes": ["A carrier's mass is the harmonic mean over directions.", "The distance to the next band is the least at one k-point, among the states within 0.1 eV of the edge.", "In reality an actinide's 5f bands are much changed by spin–orbit coupling and by correlation, which are left out, so the figures for any edge that is made of them are only a rough guide.", "Coordinates of k are in the reciprocal axes of the conventional cell.", "The remaining notes are on the crystal's structure and ground state.", "The gap in r²SCAN is typically 20 to 30% too narrow, by our tests.", "With spin–orbit coupling a gap in r²SCAN is usually too narrow, so it needn't be nearer the real one than the gap without."], "caution": "Some of these results are doubtful; see the notes after them.", "structure": {"cell": {"a": 13.322, "b": 3.793, "c": 9.52, "beta": 120.59}, "sites": [["Rb", "4i", 0.2072, 0, 0.8162], ["Rb", "4i", 0.3834, 0, 0.5996], ["Th", "2a", 0, 0, 0], ["O", "4i", 0.1682, 0, 0.2499], ["O", "4i", 0.4306, 0, 0.0844]], "relaxed_in": "r²SCAN", "starting_structure": "a calculated one from the Alexandria database"}, "values": {"electron_mass_mₑ": 0.72, "electron_masses_by_direction_mₑ": {"along b": 0.66, "at 22° from [101]": 0.74, "along [10−1]": 0.78}, "electron_density_of_states_mass_mₑ": 0.69, "effective_density_of_conduction_states_at_300_K_per_cm3": 1.4e+19, "conduction_bottom_at": "Γ", "distance_to_the_next_conduction_band_eV": 2.55, "hole_mass_mₑ": 4.0, "hole_masses_by_direction_mₑ": {"at 14° from the normal to the ab plane": 1.6, "along b": 14, "at 14° from a": 32}, "hole_density_of_states_mass_mₑ": 5.8, "effective_density_of_valence_states_at_300_K_per_cm3": 3.5e+20, "valence_top_at": "zone-boundary point k = (1, 0, 0)", "distance_to_the_next_valence_band_eV": 0.27}, "ground_state": {"method": "r²SCAN", "program": "dft", "energy_above_hull_meV_per_atom": 15, "magnetic_order": "none"}, "notes_on_the_results": {"on_the_method": {"known_error": "We have no test on bands as narrow as its holes', whose masses depend strongly on the functional, and whose real carriers often hop as small polarons."}}, "run_times": {"this_property": ["r²SCAN single point with band energies (9 atoms, 48 k-points, bands at 85 k-points): 22 s on 4 vCPUs (Intel Xeon).", "r²SCAN single point with band energies, 4 runs (9 atoms, 48 k-points): from 4 s (bands at 193 k-points) to 12 s (bands at 320 k-points) on 16 vCPUs, summing to 32 s.", "BoltzTraP2, band interpolation and Boltzmann transport (9 atoms, 4 bands, 534 irreducible k-points): 6 s on 4 vCPUs (AMD EPYC).", "Together these used 10 vCPU-minutes."]}}